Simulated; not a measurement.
{"molecule": "ZrFCl3", "what": "How trichlorofluorozirconium ionises, takes up an electron and breaks into ions, in the gas", "formula": "Cl3FZr", "about": "Each species is calculated as one molecule in vacuum, in its lowest form found. Molecules are chosen to fill series, and some have never been made.", "series": ["The ions of MFCl3, in the gas", "The ions of ZrCl3X, in the gas", "The ions of ZrF₄₋ₙClₙ, in the gas", "The ions of ZrFClₙ, in the gas", "Ions by the loss of F from MFCl3, in the gas", "Ions by the loss of X from ZrCl3X, in the gas", "Ions by the loss of F from ZrF₄₋ₙClₙ, in the gas", "Ions by the loss of F from ZrFClₙ, in the gas", "Ions by the loss of Cl from MFCl3, in the gas", "Ions by the loss of Cl from ZrCl3X, in the gas", "Ions by the loss of Cl from ZrF₄₋ₙClₙ, in the gas", "Ions by the loss of Cl from ZrFClₙ, in the gas"], "method": {"program": "PySCF 2.15.1, with density fitting. Our own code converges most of its orbitals, by direct minimisation, moves the atoms, and does some of its sums in a faster order.", "structures": "Relaxed in ωB97X-D3(BJ) and def2-TZVP (def2-SVP on C and H past 12 atoms), with core potentials beyond Kr, and with diffuse s and p functions for an anion. Differences of its forces gave the harmonic vibrations. Hirshfeld's charges and spins rest on spherical, spin-restricted Hartree–Fock atoms in their ground configurations, with fractional fillings.", "search": "A neutral's shapes, conformers and spins were searched with the learned potential OrbMol-v2, and then with DFT. Each ion was relaxed in its likely spins, first in def2-SVP, from the neutral's structure, from forms that the potential proposed and, with up to 8 atoms, from stretched and bent ones. It's the lowest form that any start reached, even if its bonds changed. Other isomers weren't searched for, and may lie lower.", "energies": "Differences of single points on those structures, with all electrons and scalar relativity (X2C), in x2c-TZVPPall with diffuse s, p and d functions (on H, x2c-TZVPall with a diffuse s). Each electronic state is the lowest found in ωB97X-D3(BJ), and the other methods start from it. Open shells are unrestricted, and so is a singlet where that was found to lower it. The main method is ωB97M-V, whose VV10 term is added after convergence, and B2GP-PLYP is a double hybrid. Each species has the spin that is lowest in ωB97M-V, unless all three other functionals put another lower. PBE0, and r²SCAN more so, tend to spread a hole or an extra electron too widely, which makes such ions too stable. An anion counts only if it holds its electron, in ωB97M-V and at its own structure, since the energy of one that doesn't depends on the basis.", "CCSD(T)": "On BHandHLYP's determinant of the same state, in x2c-QZVPPall with diffuse s to f functions (on H, x2c-TZVPPall with diffuse s and p). The empty orbitals are cut to the natural ones with fillings over about 10⁻⁴, and MP2 adds the rest. The valence is correlated, with the outer core of groups 1 to 12 and the filled d shell of groups 13 and 14. It isn't extrapolated to a complete basis.", "shared_terms": "Every method's value includes the same spin–orbit shift, from two-component X2C with Boettger's screening, in a split-valence basis, with 30% exact and 70% non-collinear Slater exchange, whose spin part is scaled where a transition metal's spin would otherwise change. In tests that scaling itself lowered a state by up to 0.14 eV (2% of an ionisation energy), and which states had it isn't recorded. The shift can also miss much of a degenerate level's lowering, which matters most in small radicals of heavy metals. Adiabatic values and thresholds are for 0 K, with the same unscaled zero-point energies. Vertical ones have none. An affinity is positive where the anion lies below the neutral.", "neutrals_whose_search_was_refined_in_PBE0-D3(BJ)_in_dft": ["ZrFCl3", "ZrCl3", "ZrFCl2"]}, "checks_against_measurements": ["On 24 measured vertical ionisation energies of transition metals' compounds (d⁰ and d¹⁰ halides and oxides, metallocenes and two carbonyls), ωB97M-V is off by a mean of 0.22 eV (2.3%), which passes the limit of 5% that was set beforehand, as do its trends. Its mean signed error is -0.7%, and its largest is 0.64 eV. Its differences between related molecules are 32% off, and 27 of the 30 that are clearly not zero have the right sign. The other methods' mean errors are PBE0-D3(BJ) 3.5% on 24, r²SCAN-D4 4.2% on 24, B2GP-PLYP-D3(BJ) 4.2% on 24, CCSD(T) 1.6% on 16.", "On 23 measured adiabatic ionisation energies of transition metals' compounds (small oxides, carbonyls, Cp compounds and three monofluorides), ωB97M-V is off by a mean of 0.22 eV (2.9%), which passes the limit of 5% that was set beforehand, as do its trends. It had no case like this one, so this counts as unchecked.", "On 36 measured adiabatic electron affinities of transition metals' compounds (mostly oxides and carbonyls, with only two halides), ωB97M-V is off by a mean of 0.20 eV (9.8%), which passes the limit of 12% that was set beforehand, as do its trends. It had no case like this one, so this counts as unchecked.", "On 14 measured vertical detachment energies (two thirds of them of metal halides' closed-shell anions), ωB97M-V is off by a mean of 0.13 eV (2.7%), but that is too few to judge. It gave no value for 1 more. Its mean signed error is -2.0%, and its largest is 0.22 eV. Its differences between related molecules are 17% off, and 5 of the 5 that are clearly not zero have the right sign. The other methods' mean errors are PBE0-D3(BJ) 11.1% on 14, r²SCAN-D4 15.0% on 14, B2GP-PLYP-D3(BJ) 5.4% on 14, CCSD(T) 1.2% on 14.", "On 16 measured thresholds of dissociative ionisation (of halomethanes, three hydrides and three carbonyls), ωB97M-V is off by a mean of 0.25 eV (2.1%), which passes the limit of 3% that was set beforehand, as do its trends. It had no case like this one, so this counts as unchecked.", "Vertical affinities and the other thresholds have no check of their own."], "check_of_the_search": "120 of these molecules, of up to 25 atoms, were drawn at random and calculated again from other starts, with twice the search. Of 63 main-group ones, 59 kept their ionisation energies and adiabatic affinity within 0.05 eV (about 0.5% of an ionisation energy), and in 1 a value changed by over 0.2 eV or only one search found the ion. Of 57 with a transition metal, 54 kept their ionisation energies and adiabatic affinity within 0.05 eV (about 0.5% of an ionisation energy), and in none a value changed by over 0.2 eV or only one search found the ion.", "check_in_a_second_code": "Psi4 1.11 repeated ωB97M-V's single points for 56 small molecules drawn at random, from its own first guess and with no search for the electronic state. Of 99 adiabatic ionisation energies and affinities, 88 agree within 0.02 eV (about 0.2% of an ionisation energy, or 1% of an affinity), and 9 differ by over 0.1 eV. In 8 of those Psi4's total energies are the higher, as they would be if it stopped in a higher state. The median difference is 0.3 meV. ", "doubts": ["Some of these results are doubtful; see the notes after them."], "ionisation": {"vertical_ionisation_energy": {"eV": {"ωB97M-V": 12.05, "PBE0-D3(BJ)": 11.6, "r²SCAN-D4": 11.34, "B2GP-PLYP-D3(BJ)": 11.89, "CCSD(T)": 12.1}, "agreement": "They agree on its sign, and span 0.76 eV (6% of ωB97M-V's).", "of_which_eV": {"spin–orbit": -0.01}}, "adiabatic_ionisation_energy": {"eV": {"ωB97M-V": 11.35, "PBE0-D3(BJ)": 11.18, "r²SCAN-D4": 11.14, "B2GP-PLYP-D3(BJ)": 11.36, "CCSD(T)": 11.47}, "agreement": "They agree on its sign, and span 0.33 eV (3% of ωB97M-V's).", "of_which_eV": {"zero-point": -0.01, "spin–orbit": 0.0}}, "the_ion's_relaxation_from_the_neutral's_structure_in_ωB97M-V_eV": -0.7, "the_orbital_that_is_emptied_in_ωB97M-V": {"percent_on": {"Cl 3p": 100}, "rms_radius_Å": 2.4, "without_that_electron_it_is_a": "doublet"}}, "attachment": {"vertical_electron_affinity": {"eV": {"ωB97M-V": 0.75, "PBE0-D3(BJ)": 0.73, "r²SCAN-D4": 0.57, "B2GP-PLYP-D3(BJ)": 0.6, "CCSD(T)": 0.63}, "agreement": "They agree on its sign, and span 0.18 eV (24% of ωB97M-V's).", "of_which_eV": {"spin–orbit": 0.01}}, "adiabatic_electron_affinity": {"eV": {"ωB97M-V": 1.45, "PBE0-D3(BJ)": 1.36, "r²SCAN-D4": 1.32, "B2GP-PLYP-D3(BJ)": 1.33, "CCSD(T)": 1.36}, "agreement": "They agree on its sign, and span 0.13 eV (9% of ωB97M-V's).", "of_which_eV": {"zero-point": 0.03, "spin–orbit": 0.0}}, "anion's_vertical_detachment_energy": {"eV": {"ωB97M-V": 2.25, "PBE0-D3(BJ)": 2.2, "r²SCAN-D4": 2.09, "B2GP-PLYP-D3(BJ)": 2.13, "CCSD(T)": 2.17}, "agreement": "They agree on its sign, and span 0.16 eV (7% of ωB97M-V's).", "of_which_eV": {"spin–orbit": 0.0}}, "the_ion's_relaxation_from_the_neutral's_structure_in_ωB97M-V_eV": -0.68, "the_extra_electron's_orbital_in_the_relaxed_anion_in_ωB97M-V": {"percent_on": {"Zr 4d": 68, "Zr 5s": 12, "Cl 3p": 10, "beyond the free atoms' filled and partly filled shells": 7}, "rms_radius_Å": 1.6, "without_that_electron_it_is_a": "singlet"}}, "breaking": {"a_threshold_is": "The least energy that an electron has to bring, for two parts at rest in their lowest forms. An ion can appear later than that, since no barrier or rate of breaking is calculated, and attachment happens only at the molecule's resonances, which aren't calculated either. A negative threshold means that the step gives out energy. To break a bond into neutrals or an ion pair, an electron usually has to excite the molecule first, which can take several eV more than the energy given. Only the breaks that are listed were calculated, and another, such as one within a ligand or the loss of H2 or HX, may need less.", "breaks": [{"parts": [{"species": "ZrCl3", "name": "zirconium trichloride", "spins": {"ZrCl3": "doublet", "ZrCl3⁺": "singlet", "ZrCl3⁻": "singlet"}, "in_ωB97M-V_eV": {"adiabatic ionisation energy": 7.89, "adiabatic electron affinity": 1.42}}, {"species": "F", "name": "fluorine atom", "spins": {"F": "doublet", "F⁺": "triplet", "F⁻": "singlet"}, "in_ωB97M-V_eV": {"adiabatic ionisation energy": 17.43, "adiabatic electron affinity": 3.34}}], "thresholds": [{"bond dissociation energy at 0 K": "ZrFCl3 → ZrCl3 + F", "eV": {"ωB97M-V": 6.48, "PBE0-D3(BJ)": 6.37, "r²SCAN-D4": 6.53, "B2GP-PLYP-D3(BJ)": 6.5, "CCSD(T)": 6.52}, "agreement": "They agree on its sign, and span 0.16 eV (2% of ωB97M-V's).", "of_which_eV": {"zero-point": -0.07, "spin–orbit": 0.0}}, {"dissociative ionisation": "e⁻ + ZrFCl3 → ZrCl3⁺ + F + 2 e⁻", "eV": {"ωB97M-V": 14.36, "PBE0-D3(BJ)": 14.18, "r²SCAN-D4": 14.3, "B2GP-PLYP-D3(BJ)": 14.33, "CCSD(T)": 14.41}, "agreement": "They agree on its sign, and span 0.23 eV (2% of ωB97M-V's).", "of_which_eV": {"zero-point": -0.05, "spin–orbit": 0.0}, "dissociation_energy_of_ZrFCl3⁺_into_these_in_ωB97M-V_eV": 3.01}, {"dissociative ionisation": "e⁻ + ZrFCl3 → ZrCl3 + F⁺ + 2 e⁻", "eV": {"ωB97M-V": 23.91, "PBE0-D3(BJ)": 23.8, "r²SCAN-D4": 24.05, "B2GP-PLYP-D3(BJ)": 23.87, "CCSD(T)": 23.85}, "agreement": "They agree on its sign, and span 0.25 eV (1% of ωB97M-V's).", "of_which_eV": {"zero-point": -0.07, "spin–orbit": 0.0}, "dissociation_energy_of_ZrFCl3⁺_into_these_in_ωB97M-V_eV": 12.56}, {"dissociative attachment": "e⁻ + ZrFCl3 → ZrCl3⁻ + F", "eV": {"ωB97M-V": 5.06, "PBE0-D3(BJ)": 5.08, "r²SCAN-D4": 5.25, "B2GP-PLYP-D3(BJ)": 5.2, "CCSD(T)": 5.07}, "agreement": "They agree on its sign, and span 0.19 eV (4% of ωB97M-V's).", "of_which_eV": {"zero-point": -0.09, "spin–orbit": -0.01}, "dissociation_energy_of_ZrFCl3⁻_into_these_in_ωB97M-V_eV": 6.51}, {"dissociative attachment": "e⁻ + ZrFCl3 → ZrCl3 + F⁻", "eV": {"ωB97M-V": 3.14, "PBE0-D3(BJ)": 3.15, "r²SCAN-D4": 3.24, "B2GP-PLYP-D3(BJ)": 3.14, "CCSD(T)": 3.18}, "agreement": "They agree on its sign, and span 0.10 eV (3% of ωB97M-V's).", "of_which_eV": {"zero-point": -0.07, "spin–orbit": 0.0}, "dissociation_energy_of_ZrFCl3⁻_into_these_in_ωB97M-V_eV": 4.59}, {"ion pair": "e⁻ + ZrFCl3 → ZrCl3⁺ + F⁻ + e⁻", "eV": {"ωB97M-V": 11.03, "PBE0-D3(BJ)": 10.96, "r²SCAN-D4": 11.02, "B2GP-PLYP-D3(BJ)": 10.97, "CCSD(T)": 11.06}, "agreement": "They agree on its sign, and span 0.10 eV (1% of ωB97M-V's).", "of_which_eV": {"zero-point": -0.05, "spin–orbit": 0.0}}]}, {"parts": [{"species": "ZrFCl2", "name": "dichlorofluorozirconium", "spins": {"ZrFCl2": "doublet", "ZrFCl2⁺": "singlet", "ZrFCl2⁻": "singlet"}, "in_ωB97M-V_eV": {"adiabatic ionisation energy": 7.91, "adiabatic electron affinity": 1.3}}, {"species": "Cl", "name": "chlorine atom", "spins": {"Cl": "doublet", "Cl⁺": "triplet", "Cl⁻": "singlet"}, "in_ωB97M-V_eV": {"adiabatic ionisation energy": 12.99, "adiabatic electron affinity": 3.59}}], "thresholds": [{"bond dissociation energy at 0 K": "ZrFCl3 → ZrFCl2 + Cl", "eV": {"ωB97M-V": 4.91, "PBE0-D3(BJ)": 4.91, "r²SCAN-D4": 4.99, "B2GP-PLYP-D3(BJ)": 4.97, "CCSD(T)": 4.94}, "agreement": "They agree on its sign, and span 0.08 eV (2% of ωB97M-V's).", "of_which_eV": {"zero-point": -0.05, "spin–orbit": -0.04}}, {"dissociative ionisation": "e⁻ + ZrFCl3 → ZrFCl2⁺ + Cl + 2 e⁻", "eV": {"ωB97M-V": 12.83, "PBE0-D3(BJ)": 12.78, "r²SCAN-D4": 12.81, "B2GP-PLYP-D3(BJ)": 12.86, "CCSD(T)": 12.87}, "agreement": "They agree on its sign, and span 0.09 eV (1% of ωB97M-V's).", "of_which_eV": {"zero-point": -0.03, "spin–orbit": -0.04}, "dissociation_energy_of_ZrFCl3⁺_into_these_in_ωB97M-V_eV": 1.48}, {"dissociative ionisation": "e⁻ + ZrFCl3 → ZrFCl2 + Cl⁺ + 2 e⁻", "eV": {"ωB97M-V": 17.9, "PBE0-D3(BJ)": 17.88, "r²SCAN-D4": 18.02, "B2GP-PLYP-D3(BJ)": 17.86, "CCSD(T)": 17.84}, "agreement": "They agree on its sign, and span 0.18 eV (1% of ωB97M-V's).", "of_which_eV": {"zero-point": -0.05, "spin–orbit": -0.01}, "dissociation_energy_of_ZrFCl3⁺_into_these_in_ωB97M-V_eV": 6.55}, {"dissociative attachment": "e⁻ + ZrFCl3 → ZrFCl2⁻ + Cl", "eV": {"ωB97M-V": 3.61, "PBE0-D3(BJ)": 3.78, "r²SCAN-D4": 3.94, "B2GP-PLYP-D3(BJ)": 3.72, "CCSD(T)": 3.57}, "agreement": "They agree on its sign, and span 0.37 eV (10% of ωB97M-V's).", "of_which_eV": {"zero-point": -0.06, "spin–orbit": -0.04}, "dissociation_energy_of_ZrFCl3⁻_into_these_in_ωB97M-V_eV": 5.06}, {"dissociative attachment": "e⁻ + ZrFCl3 → ZrFCl2 + Cl⁻", "eV": {"ωB97M-V": 1.33, "PBE0-D3(BJ)": 1.39, "r²SCAN-D4": 1.42, "B2GP-PLYP-D3(BJ)": 1.46, "CCSD(T)": 1.41}, "agreement": "They agree on its sign, and span 0.13 eV (10% of ωB97M-V's).", "of_which_eV": {"zero-point": -0.05, "spin–orbit": 0.0}, "dissociation_energy_of_ZrFCl3⁻_into_these_in_ωB97M-V_eV": 2.78}, {"ion pair": "e⁻ + ZrFCl3 → ZrFCl2⁺ + Cl⁻ + e⁻", "eV": {"ωB97M-V": 9.24, "PBE0-D3(BJ)": 9.26, "r²SCAN-D4": 9.24, "B2GP-PLYP-D3(BJ)": 9.36, "CCSD(T)": 9.34}, "agreement": "They agree on its sign, and span 0.12 eV (1% of ωB97M-V's).", "of_which_eV": {"zero-point": -0.03, "spin–orbit": 0.0}}]}], "notes": ["In ωB97M-V the lowest dissociative ionisation here is e⁻ + ZrFCl3 → ZrFCl2⁺ + Cl + 2 e⁻, at 12.83 eV. It's the lowest in the other methods too.", "In ωB97M-V the lowest dissociative attachment here is e⁻ + ZrFCl3 → ZrFCl2 + Cl⁻, at 1.33 eV. It's the lowest in the other methods too."]}, "structures": [{"species": "ZrFCl3", "spin": "singlet", "in_ωB97X-D3(BJ)": {"parts": [{"part": "Zr", "count": 1, "Hirshfeld_charge_e": 0.74}, {"part": "F", "count": 1, "distances_Å": {"Zr–F": 1.88}, "Hirshfeld_charge_e": -0.24}, {"part": "Cl", "count": 3, "distances_Å": {"Zr–Cl": 2.32}, "Hirshfeld_charge_e": -0.17}], "angles_degrees": {"Cl–Zr–Cl": [110], "Cl–Zr–F": [109]}, "zero_point_energy_eV": 0.16, "harmonic_wavenumbers_cm⁻¹": "100 101 112 146 149 403 442 442 692", "atoms_Å": "Zr 0.000 0.000 0.000; F 0.446 -1.824 0.101; Cl 0.101 0.681 -2.215; Cl 1.507 1.224 1.270; Cl -2.149 0.300 0.821"}}, {"species": "ZrFCl3⁺", "spin": "doublet", "⟨S²⟩_in_ωB97M-V": 0.76, "starts_relaxed": {"by the learned potential": 22, "by DFT": 9}, "in_ωB97X-D3(BJ)": {"parts": [{"part": "Zr", "count": 1, "Hirshfeld_charge_e": 0.97, "Hirshfeld_spin": -0.01}, {"part": "F", "count": 1, "distances_Å": {"Zr–F": 1.848}, "Hirshfeld_charge_e": -0.18, "Hirshfeld_spin": 0.0}, {"part": "Cl", "count": 1, "distances_Å": {"Zr–Cl": 2.262}, "Hirshfeld_charge_e": -0.04, "Hirshfeld_spin": 0.0}, {"part": "Cl", "count": 2, "distances_Å": {"Zr–Cl": 2.403}, "Hirshfeld_charge_e": 0.12, "Hirshfeld_spin": 0.5}], "angles_degrees": {"Cl–Zr–Cl": [67, 116], "Cl–Zr–F": [115, 117]}, "zero_point_energy_eV": 0.155, "harmonic_wavenumbers_cm⁻¹": "64 87 91 142 198 291 398 488 748", "atoms_Å": "Zr 0.000 0.000 0.000; F 0.535 -1.761 0.169; Cl -0.099 0.779 -2.122; Cl 0.814 1.548 1.648; Cl -1.732 0.770 1.479"}}, {"species": "ZrFCl3⁻", "spin": "doublet", "⟨S²⟩_in_ωB97M-V": 0.75, "starts_relaxed": {"by the learned potential": 22, "by DFT": 10}, "in_ωB97X-D3(BJ)": {"parts": [{"part": "Zr", "count": 1, "Hirshfeld_charge_e": 0.4, "Hirshfeld_spin": 0.85}, {"part": "F", "count": 1, "distances_Å": {"Zr–F": 1.952}, "Hirshfeld_charge_e": -0.33, "Hirshfeld_spin": 0.02}, {"part": "Cl", "count": 3, "distances_Å": {"Zr–Cl": 2.443}, "Hirshfeld_charge_e": -0.35, "Hirshfeld_spin": 0.04}], "angles_degrees": {"Cl–Zr–Cl": [99, 134], "Cl–Zr–F": [98, 135]}, "zero_point_energy_eV": 0.129, "harmonic_wavenumbers_cm⁻¹": "62 95 99 116 143 314 331 346 578", "atoms_Å": "Zr 0.000 0.000 0.000; F 0.424 -1.857 0.427; Cl -0.093 1.331 -2.046; Cl 1.937 1.055 1.038; Cl -2.379 -0.043 0.531"}}], "notes_on_the_results": {"doubts": ["The methods disagree on the spin of ZrCl3⁻: the triplet is lower in PBE0-D3(BJ), by up to 0.02 eV. The relaxed ZrCl3⁻ is taken as the singlet in every method.", "In the reference determinant of B2GP-PLYP-D3(BJ), ZrCl3⁻ is a mixture of spins (⟨S²⟩ is 0.62, against 0.00 for a pure singlet), which makes B2GP-PLYP-D3(BJ) less sure.", "The methods disagree on the spin of ZrFCl2⁻: the triplet is lower in r²SCAN-D4, by up to 0.02 eV. The relaxed ZrFCl2⁻ is taken as the singlet in every method."]}, "run_times": ["ωB97X-D3(BJ) relaxations of a neutral species, with its vibrations, and its single points in four functionals and with spin–orbit coupling, and its ions at that structure, its Hartree–Fock orbitals and its dipole in small fields, in PySCF, 5 runs (1 to 5 atoms): 14 to 569 s each on 4 vCPUs (AMD EPYC, Intel Xeon).", "CCSD(T) in a quadruple-zeta basis, in PySCF, 18 runs (4 to 5 atoms): 77 to 1,939 s each on 16 vCPUs (AMD EPYC, Intel Xeon).", "search over the ions' shapes, conformers and spins, with the learned potential OrbMol-v2, 3 runs (4 to 5 atoms): 16 to 22 s each on 4 vCPUs (AMD EPYC).", "ωB97X-D3(BJ) relaxations of a cation, with its vibrations, and its single points in four functionals and with spin–orbit coupling, in PySCF, 5 runs (1 to 5 atoms): 10 to 819 s each on 4 vCPUs (AMD EPYC).", "ωB97X-D3(BJ) relaxations of an anion, with its vibrations, and its single points in four functionals and with spin–orbit coupling, in PySCF, 5 runs (1 to 5 atoms): 13 to 1,141 s each on 4 vCPUs (AMD EPYC).", "CCSD(T) in a quadruple-zeta basis, in PySCF, 6 runs (1 atoms): 6 to 10 s each on 4 vCPUs (AMD EPYC)."]}